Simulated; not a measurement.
{"formula": "Sr6CuAu2", "space_group": "Pnnm", "property": "relaxed structure and formation energy", "method": {"name": "r²SCAN", "program": "dft", "known_error": "On alloys and other crystals with few anions or none in our tests, it missed measured formation enthalpies by 0.05 eV per atom and volumes by 1.5% on average. Its competing phases and elements may have used any of our builds. Put on one zero, their energies agreed within 0.13 meV per atom in nine of ten, but about one magnetic run in fifty ended in another state."}, "notes": ["A learned potential took the relaxation's first steps, and DFT finished it. No distortion of lower symmetry was looked for, except any that an order of spins or orbitals brings, so the crystal may be unstable against one.", "The values with spin–orbit coupling rest on a further run, with no atom moved. All the others leave it out.", "The hull is built from a list of measured and predicted phases of these elements, in the same method. Most of those were relaxed by a learned potential and then loosely by DFT, which in a few left the potential's cell as it was.", "In our tests the cohesive energies of 22 transition metals missed by 0.4 eV per atom on average, and a compound carries its elements' errors in proportion.", "The states at the Fermi level are averaged over about 0.1 eV.", "A label such as Sr1 counts that element's sites, in the structure's order.", "The formation energy is relative to fcc Sr (ferromagnetic in r²SCAN, unlike the real metal; the moments lower that metal by about 8 meV per Sr atom), fcc Cu and fcc Au.", "Our list of phases has no other structure of this formula, so none was compared."], "structure": {"cell": {"a": 7.23, "b": 7.75, "c": 13.293}, "sites": [["Sr", "4g", 0.2317, 0.3349, 0], ["Sr", "8h", 0.2439, 0.8318, 0.1643], ["Cu", "2a", 0, 0, 0], ["Au", "4f", 0, 0.5, 0.1752]], "relaxed_in": "r²SCAN", "before_relaxation": {"source": "a calculated one from the Alexandria database", "space_group": "Pnnm", "cell": {"a": 7.237, "b": 7.788, "c": 13.366}, "sites": [["Sr", "4g", 0.2341, 0.3349, 0], ["Sr", "8h", 0.2447, 0.832, 0.1635], ["Cu", "2a", 0, 0, 0], ["Au", "4f", 0, 0.5, 0.1749]]}}, "values": {"formation_energy_eV_per_atom": -0.371, "energy_above_hull_meV_per_atom": 45, "cohesive_energy_eV_per_atom": 2.76, "band_gap_eV": 0.0, "states_at_fermi_level_per_eV_per_atom": 0.58, "unenhanced_sommerfeld_coefficient_mJ_per_K2_per_mol_of_atoms": 1.37, "density_g_per_cm3": 4.38, "volume_Å3_per_atom": 41.38, "magnetic_order": "none", "formation_energy_with_spin_orbit_eV_per_atom": -0.371, "band_gap_with_spin_orbit_eV": 0.0, "states_at_fermi_level_with_spin_orbit_per_eV_per_atom": 0.6, "dimensions_of_bonding": 3, "is_polar": false, "nearest_neighbours_Å": {"Sr–Cu": 3.09, "Sr–Au": 3.11}, "neighbours": {"Sr1": "1 Cu at 3.09 Å and 2 Au at 3.14 Å", "Sr2": "1 Cu at 3.10 Å and 2 Au at 3.11 and 3.12 Å", "Cu": "6 Sr (2 at 3.09 and 4 at 3.10 Å) [octahedron]", "Au": "6 Sr (2 at 3.11, 2 at 3.12 and 2 at 3.14 Å) [octahedron, angles 84 to 93°]"}, "lowest_mixture_of_other_formulas": [{"formula": "Sr5Au2", "space_group": "C2/c", "share_of_atoms": 0.778, "formation_energy_eV_per_atom": -0.513, "structure_is_by_analogy": true}, {"formula": "SrCu", "space_group": "P6_3/mmc", "share_of_atoms": 0.222, "formation_energy_eV_per_atom": -0.076, "structure_is_from": "the Materials Project"}], "energy_above_that_mixture_meV_per_atom": 45}, "notes_on_the_results": {"notes": ["No lower state came from starting with parallel spins."]}, "run_times": {"relaxation_and_ground_state": ["The learned potential PET-MAD, first guess at the structure, which DFT may not use (18 atoms): 11 s on 4 vCPUs (AMD EPYC).", "r²SCAN single point, 2 runs (18 atoms): 39 s (48 k-points, light settings) and 3.1 min (18 k-points, spin-polarised) on 4 vCPUs (Intel Xeon).", "r²SCAN single point, 2 runs (18 atoms, 48 k-points, spin-polarised, light settings): 27 to 33 s each on 16 vCPUs (Intel Xeon).", "r²SCAN relaxation, 2 runs (18 atoms): 25 s (75 k-points, 5 steps) and 27 s (120 k-points, 2 steps) on 16 vCPUs (Intel Xeon).", "r²SCAN single point with band energies (18 atoms, 64 k-points, bands at 84 k-points): 40 s on 16 vCPUs (Intel Xeon).", "r²SCAN single point with density of states (18 atoms, 32 k-points, 256-point k-mesh for the density of states): 21 s on 16 vCPUs (Intel Xeon).", "r²SCAN+SOC single point with density of states (18 atoms, 32 k-points, 256-point k-mesh for the density of states): 93 s on 16 vCPUs (Intel Xeon).", "Together these used 87 vCPU-minutes."]}}